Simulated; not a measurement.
{"series": "Crystals in Pm-3m with 1 Sc and 1 X in the primitive cell: Hall coefficients", "what_changes": "the element X, and at times its site or the structure's type", "about": "These values are gathered from the members' own records, and the series may have further members that aren't given here. A pair of members is compared in the methods that have both. The methods disagree on it if two put it in opposite orders, each by more than any stated margin, and it's otherwise too close to tell if one is within that margin. Signs are counted likewise. A percentage is null where the mean size is within the margin. Agreement between methods doesn't show that they're right.", "quantities": [{"quantity": "the mean weak-field Hall coefficient at 295 K, for equal mean free paths, in 1e-10 m³/C", "methods_and_checks": ["Plane-wave PAW DFT, on perfect crystals at zero pressure, some of which may really be disordered, or stable only at another pressure or temperature. The main method is r²SCAN. Every method takes the main one's 0 K lattice. The transport is semiclassical, and the scattering isn't calculated: all states are assumed to have equal paths. The mean is a third of the Hall tensor's trace, and is negative for electrons. Our Hall coefficients missed their lab check, which was fixed beforehand for equal paths. In 15 nonmagnetic compounds at room temperature, two of them silicides and none an aluminide, the main method's differed from the measured ones by a median 59%, with one sign wrong, and 5 of 14 elements' signs were wrong too. For equal times the compounds' differed by 57%, with no sign wrong. With the phonons' own scattering they differed by 39%, with no sign wrong, in the 14 that gave a value. Most of the measurements are of films or were read off figures, and three doubtful ones were left out. Other studies of three of our worst misses, which we looked for only afterwards, differ from those used by up to tenfold and lie nearer to ours, so these figures may overstate our errors up to twofold."], "members": [{"member": "ScAl (Pm-3m)", "note": "In r²SCAN its bands' parts of the mean Hall coefficient for equal paths nearly cancel, so unequal scattering could change even its sign.", "r²SCAN": -0.689, "PBEsol": -0.888, "LAK": -0.594, "HSE06": -0.778}, {"member": "ScNi (Pm-3m)", "note": "In HSE06 the program warned of a possible lower state, with a gap or unpaired spins, though true metals can get that warning too. None was searched for.", "r²SCAN": -0.415, "PBEsol": -0.5, "LAK": -0.312, "HSE06": -0.401}, {"member": "ScCu (Pm-3m)", "note": "In HSE06 the program warned of a possible lower state, with a gap or unpaired spins, though true metals can get that warning too. None was searched for. In r²SCAN its bands' parts of the mean Hall coefficient for equal paths nearly cancel, so unequal scattering could change even its sign.", "r²SCAN": 0.298, "PBEsol": 0.585, "LAK": 0.383, "HSE06": 0.311}, {"member": "ScZn (Pm-3m)", "note": "The mean Hall coefficient's sign depends on the scattering: r²SCAN's for equal paths is the opposite of that for the phonons' own scattering in r²SCAN, and so may be wrong.", "r²SCAN": 1.23, "PBEsol": 1.24, "LAK": 1.25, "HSE06": 1.28}, {"member": "ScRu (Pm-3m)", "note": "In HSE06 the program warned of a possible lower state, with a gap or unpaired spins, though true metals can get that warning too. None was searched for.", "r²SCAN": 0.904, "PBEsol": 0.929, "LAK": 0.883, "HSE06": 0.629, "r²SCAN with spin–orbit coupling": 0.895}, {"member": "ScRh (Pm-3m)", "note": "In r²SCAN its bands' parts of the mean Hall coefficient for equal paths nearly cancel, so unequal scattering could change even its sign.", "r²SCAN": 1.54, "PBEsol": 1.27, "LAK": 1.86, "HSE06": 1.96, "r²SCAN with spin–orbit coupling": 1.61}, {"member": "ScPd (Pm-3m)", "note": "In HSE06 the program warned of a possible lower state, with a gap or unpaired spins, though true metals can get that warning too. None was searched for.", "r²SCAN": -0.466, "PBEsol": -0.605, "LAK": -0.4, "HSE06": -0.403, "r²SCAN with spin–orbit coupling": -0.422}, {"member": "ScAg (Pm-3m)", "note": "In HSE06 the program warned of a possible lower state, with a gap or unpaired spins, though true metals can get that warning too. None was searched for.", "r²SCAN": 0.524, "PBEsol": 0.374, "LAK": 0.55, "HSE06": 0.554, "r²SCAN with spin–orbit coupling": 0.499}, {"member": "ScCd (Pm-3m)", "r²SCAN": 1.4, "PBEsol": 1.36, "LAK": 1.45, "HSE06": 1.46, "r²SCAN with spin–orbit coupling": 1.35}, {"member": "ScIr (Pm-3m)", "note": "In r²SCAN its bands' parts of the mean Hall coefficient for equal paths nearly cancel, so unequal scattering could change even its sign.", "r²SCAN": 1.67, "PBEsol": 2.14, "LAK": -1.08, "HSE06": -3.69, "r²SCAN with spin–orbit coupling": 6.34}, {"member": "ScPt (Pm-3m)", "note": "Its lattice has imaginary harmonic phonons at 295 K in r²SCAN and PBEsol, of up to 1.5i meV. Whether the real crystal keeps this structure wasn't calculated. In r²SCAN the program warned that its phonons hadn't converged with their meshes. In r²SCAN its bands' parts of the mean Hall coefficient for equal paths nearly cancel, so unequal scattering could change even its sign.", "r²SCAN": -0.19, "PBEsol": -0.5, "LAK": -0.046, "HSE06": 0.023, "r²SCAN with spin–orbit coupling": 0.461}, {"member": "ScAu (Pm-3m)", "note": "In HSE06 the program warned of a possible lower state, with a gap or unpaired spins, though true metals can get that warning too. None was searched for. Its lattice has imaginary harmonic phonons at 295 K in r²SCAN and PBEsol, of up to 2.9i meV. Whether the real crystal keeps this structure wasn't calculated. In PBEsol the program warned that its phonons hadn't converged with their meshes.", "r²SCAN": 0.582, "PBEsol": 0.047, "LAK": 0.574, "HSE06": 0.567, "r²SCAN with spin–orbit coupling": 0.518}], "agreement": {"margin": 0.05, "all methods": {"on_each_member's_sign": {"agree": 9, "disagree": 2, "too_close_to_tell": 1}, "on_each_pair's_order": {"agree": 47, "disagree": 15, "too_close_to_tell": 4}}, "PBEsol against r²SCAN": {"on_each_member's_sign": {"agree": 11, "disagree": 0, "too_close_to_tell": 1}, "on_each_pair's_order": {"agree": 60, "disagree": 4, "too_close_to_tell": 2}, "mean_difference": -0.078, "mean_absolute_difference_as_percent_of_the_mean_size": 25.4, "mean_absolute_difference_in_changes_between_members_as_percent_of_their_mean_size": 30.3}, "LAK against r²SCAN": {"on_each_member's_sign": {"agree": 10, "disagree": 1, "too_close_to_tell": 1}, "on_each_pair's_order": {"agree": 54, "disagree": 11, "too_close_to_tell": 1}, "mean_difference": -0.156, "mean_absolute_difference_as_percent_of_the_mean_size": 37.2, "mean_absolute_difference_in_changes_between_members_as_percent_of_their_mean_size": 55.7}, "HSE06 against r²SCAN": {"on_each_member's_sign": {"agree": 10, "disagree": 1, "too_close_to_tell": 1}, "on_each_pair's_order": {"agree": 53, "disagree": 11, "too_close_to_tell": 2}, "mean_difference": -0.406, "mean_absolute_difference_as_percent_of_the_mean_size": 66.6, "mean_absolute_difference_in_changes_between_members_as_percent_of_their_mean_size": 105.9}, "r²SCAN with spin–orbit coupling against r²SCAN": {"on_each_member's_sign": {"agree": 7, "disagree": 1}, "on_each_pair's_order": {"agree": 26, "disagree": 0, "too_close_to_tell": 2}, "mean_difference": 0.661, "mean_absolute_difference_as_percent_of_the_mean_size": 76.7, "mean_absolute_difference_in_changes_between_members_as_percent_of_their_mean_size": 139.3}}}, {"quantity": "the mean weak-field Hall coefficient at 295 K, for equal relaxation times, in 1e-10 m³/C", "methods_and_checks": ["Plane-wave PAW DFT, on perfect crystals at zero pressure, some of which may really be disordered, or stable only at another pressure or temperature. The main method is r²SCAN. Every method takes the main one's 0 K lattice. The transport is semiclassical, and the scattering isn't calculated: all states are assumed to have equal times. The mean is a third of the Hall tensor's trace, and is negative for electrons. Our Hall coefficients missed their lab check, which was fixed beforehand for equal paths. In 15 nonmagnetic compounds at room temperature, two of them silicides and none an aluminide, the main method's differed from the measured ones by a median 59%, with one sign wrong, and 5 of 14 elements' signs were wrong too. For equal times the compounds' differed by 57%, with no sign wrong. With the phonons' own scattering they differed by 39%, with no sign wrong, in the 14 that gave a value. Most of the measurements are of films or were read off figures, and three doubtful ones were left out. Other studies of three of our worst misses, which we looked for only afterwards, differ from those used by up to tenfold and lie nearer to ours, so these figures may overstate our errors up to twofold."], "members": [{"member": "ScAl (Pm-3m)", "note": "In r²SCAN its bands' parts of the mean Hall coefficient for equal paths nearly cancel, so unequal scattering could change even its sign.", "r²SCAN": -1.96, "PBEsol": -3.35, "LAK": -0.927, "HSE06": -1.44}, {"member": "ScNi (Pm-3m)", "note": "In HSE06 the program warned of a possible lower state, with a gap or unpaired spins, though true metals can get that warning too. None was searched for.", "r²SCAN": -0.334, "PBEsol": -0.461, "LAK": -0.203, "HSE06": -0.329}, {"member": "ScCu (Pm-3m)", "note": "In HSE06 the program warned of a possible lower state, with a gap or unpaired spins, though true metals can get that warning too. None was searched for. In r²SCAN its bands' parts of the mean Hall coefficient for equal paths nearly cancel, so unequal scattering could change even its sign.", "r²SCAN": 0.293, "PBEsol": 0.434, "LAK": 0.341, "HSE06": 0.33}, {"member": "ScZn (Pm-3m)", "note": "The mean Hall coefficient's sign depends on the scattering: r²SCAN's for equal paths is the opposite of that for the phonons' own scattering in r²SCAN, and so may be wrong.", "r²SCAN": 1.24, "PBEsol": 1.44, "LAK": 1.21, "HSE06": 1.13}, {"member": "ScRu (Pm-3m)", "note": "In HSE06 the program warned of a possible lower state, with a gap or unpaired spins, though true metals can get that warning too. None was searched for.", "r²SCAN": 0.452, "PBEsol": 0.458, "LAK": 0.477, "HSE06": 0.495, "r²SCAN with spin–orbit coupling": 0.469}, {"member": "ScRh (Pm-3m)", "note": "In r²SCAN its bands' parts of the mean Hall coefficient for equal paths nearly cancel, so unequal scattering could change even its sign.", "r²SCAN": 4.12, "PBEsol": 3.97, "LAK": 4.5, "HSE06": 4.28, "r²SCAN with spin–orbit coupling": 4.22}, {"member": "ScPd (Pm-3m)", "note": "In HSE06 the program warned of a possible lower state, with a gap or unpaired spins, though true metals can get that warning too. None was searched for.", "r²SCAN": -0.374, "PBEsol": -0.445, "LAK": -0.307, "HSE06": -0.329, "r²SCAN with spin–orbit coupling": -0.374}, {"member": "ScAg (Pm-3m)", "note": "In HSE06 the program warned of a possible lower state, with a gap or unpaired spins, though true metals can get that warning too. None was searched for.", "r²SCAN": 0.454, "PBEsol": 0.479, "LAK": 0.454, "HSE06": 0.394, "r²SCAN with spin–orbit coupling": 0.445}, {"member": "ScCd (Pm-3m)", "r²SCAN": 1.37, "PBEsol": 1.5, "LAK": 1.52, "HSE06": 1.13, "r²SCAN with spin–orbit coupling": 1.35}, {"member": "ScIr (Pm-3m)", "note": "In r²SCAN its bands' parts of the mean Hall coefficient for equal paths nearly cancel, so unequal scattering could change even its sign.", "r²SCAN": 7.53, "PBEsol": 8.13, "LAK": 5.94, "HSE06": 1.01, "r²SCAN with spin–orbit coupling": 16.4}, {"member": "ScPt (Pm-3m)", "note": "Its lattice has imaginary harmonic phonons at 295 K in r²SCAN and PBEsol, of up to 1.5i meV. Whether the real crystal keeps this structure wasn't calculated. In r²SCAN the program warned that its phonons hadn't converged with their meshes. In r²SCAN its bands' parts of the mean Hall coefficient for equal paths nearly cancel, so unequal scattering could change even its sign.", "r²SCAN": 0.015, "PBEsol": -0.085, "LAK": 0.108, "HSE06": 0.086, "r²SCAN with spin–orbit coupling": 0.265}, {"member": "ScAu (Pm-3m)", "note": "In HSE06 the program warned of a possible lower state, with a gap or unpaired spins, though true metals can get that warning too. None was searched for. Its lattice has imaginary harmonic phonons at 295 K in r²SCAN and PBEsol, of up to 2.9i meV. Whether the real crystal keeps this structure wasn't calculated. In PBEsol the program warned that its phonons hadn't converged with their meshes.", "r²SCAN": 0.391, "PBEsol": 0.39, "LAK": 0.366, "HSE06": 0.308, "r²SCAN with spin–orbit coupling": 0.51}], "agreement": {"margin": 0.05, "all methods": {"on_each_member's_sign": {"agree": 11, "disagree": 1}, "on_each_pair's_order": {"agree": 55, "disagree": 4, "too_close_to_tell": 7}}, "PBEsol against r²SCAN": {"on_each_member's_sign": {"agree": 11, "disagree": 0, "too_close_to_tell": 1}, "on_each_pair's_order": {"agree": 61, "disagree": 0, "too_close_to_tell": 5}, "mean_difference": -0.0614, "mean_absolute_difference_as_percent_of_the_mean_size": 15.9, "mean_absolute_difference_in_changes_between_members_as_percent_of_their_mean_size": 17.4}, "LAK against r²SCAN": {"on_each_member's_sign": {"agree": 11, "disagree": 0, "too_close_to_tell": 1}, "on_each_pair's_order": {"agree": 63, "disagree": 0, "too_close_to_tell": 3}, "mean_difference": 0.0235, "mean_absolute_difference_as_percent_of_the_mean_size": 19.3, "mean_absolute_difference_in_changes_between_members_as_percent_of_their_mean_size": 21.2}, "HSE06 against r²SCAN": {"on_each_member's_sign": {"agree": 11, "disagree": 0, "too_close_to_tell": 1}, "on_each_pair's_order": {"agree": 59, "disagree": 3, "too_close_to_tell": 4}, "mean_difference": -0.511, "mean_absolute_difference_as_percent_of_the_mean_size": 42.6, "mean_absolute_difference_in_changes_between_members_as_percent_of_their_mean_size": 51.0}, "r²SCAN with spin–orbit coupling against r²SCAN": {"on_each_member's_sign": {"agree": 7, "disagree": 0, "too_close_to_tell": 1}, "on_each_pair's_order": {"agree": 25, "disagree": 1, "too_close_to_tell": 2}, "mean_difference": 1.17, "mean_absolute_difference_as_percent_of_the_mean_size": 63.8, "mean_absolute_difference_in_changes_between_members_as_percent_of_their_mean_size": 81.2}}}, {"quantity": "the mean weak-field Hall coefficient at 295 K, for the phonons' own scattering, in 1e-10 m³/C", "methods_and_checks": ["Plane-wave PAW DFT, on perfect crystals at zero pressure, some of which may really be disordered, or stable only at another pressure or temperature. The main method is r²SCAN. The linearised Boltzmann equation was solved at 295 K, at each functional's own 0 K lattice and without spin–orbit coupling, with harmonic phonons and their couplings from density-functional perturbation theory. It leaves out thermal expansion, anharmonicity, defects and all other scattering. The mean is a third of the Hall tensor's trace, and is negative for electrons. Our Hall coefficients missed their lab check, which was fixed beforehand for equal paths. In 15 nonmagnetic compounds at room temperature, two of them silicides and none an aluminide, the main method's differed from the measured ones by a median 59%, with one sign wrong, and 5 of 14 elements' signs were wrong too. For equal times the compounds' differed by 57%, with no sign wrong. With the phonons' own scattering they differed by 39%, with no sign wrong, in the 14 that gave a value. Most of the measurements are of films or were read off figures, and three doubtful ones were left out. Other studies of three of our worst misses, which we looked for only afterwards, differ from those used by up to tenfold and lie nearer to ours, so these figures may overstate our errors up to twofold."], "members": [{"member": "ScAl (Pm-3m)", "note": "In r²SCAN the program puts the Hall tensor's numerical error at over 5%.", "r²SCAN": -0.154, "PBEsol": -0.448, "RPBE": -0.792}, {"member": "ScNi (Pm-3m)", "note": "In HSE06 the program warned of a possible lower state, with a gap or unpaired spins, though true metals can get that warning too. None was searched for.", "r²SCAN": -0.199, "PBEsol": -0.348, "RPBE": -0.307}, {"member": "ScCu (Pm-3m)", "note": "In HSE06 the program warned of a possible lower state, with a gap or unpaired spins, though true metals can get that warning too. None was searched for.", "r²SCAN": 0.166, "PBEsol": 0.437, "RPBE": 0.4}, {"member": "ScZn (Pm-3m)", "note": "In r²SCAN, PBEsol and RPBE the program puts the Hall tensor's numerical error at over 5%.", "r²SCAN": -0.051, "PBEsol": 0.048, "RPBE": 0.042}, {"member": "ScRu (Pm-3m)", "note": "In HSE06 the program warned of a possible lower state, with a gap or unpaired spins, though true metals can get that warning too. None was searched for.", "r²SCAN": 0.779, "PBEsol": 0.86, "RPBE": 0.877}, {"member": "ScRh (Pm-3m)", "note": "In r²SCAN and RPBE the resistivity hadn't converged with the scattering's mesh.", "r²SCAN": 1.67, "PBEsol": 1.75, "RPBE": 1.53}, {"member": "ScPd (Pm-3m)", "note": "In HSE06 the program warned of a possible lower state, with a gap or unpaired spins, though true metals can get that warning too. None was searched for. In RPBE the program warned that its phonons hadn't converged with their meshes.", "r²SCAN": -0.225, "PBEsol": -0.386, "RPBE": -0.348}, {"member": "ScAg (Pm-3m)", "note": "In HSE06 the program warned of a possible lower state, with a gap or unpaired spins, though true metals can get that warning too. None was searched for.", "r²SCAN": 0.639, "PBEsol": 0.475, "RPBE": 0.551}, {"member": "ScCd (Pm-3m)", "note": "In r²SCAN, PBEsol and RPBE the program puts the Hall tensor's numerical error at over 5%.", "r²SCAN": 0.134, "PBEsol": 0.046, "RPBE": 0.063}, {"member": "ScIr (Pm-3m)", "note": "In r²SCAN the program puts the Hall tensor's numerical error at over 5%. In r²SCAN, PBEsol and RPBE the resistivity hadn't converged with the scattering's mesh.", "r²SCAN": 0.731, "PBEsol": 2.64, "RPBE": 2.31}, {"member": "ScPt (Pm-3m)", "note": "Its lattice has imaginary harmonic phonons at 295 K in r²SCAN and PBEsol, of up to 1.5i meV. Whether the real crystal keeps this structure wasn't calculated. In r²SCAN the program warned that its phonons hadn't converged with their meshes. In RPBE the program puts the Hall tensor's numerical error at over 5%. In RPBE the program warned that its phonons hadn't converged with their meshes. There's no value in r²SCAN and PBEsol.", "RPBE": 0.026}, {"member": "ScAu (Pm-3m)", "note": "In HSE06 the program warned of a possible lower state, with a gap or unpaired spins, though true metals can get that warning too. None was searched for. Its lattice has imaginary harmonic phonons at 295 K in r²SCAN and PBEsol, of up to 2.9i meV. Whether the real crystal keeps this structure wasn't calculated. In PBEsol the program warned that its phonons hadn't converged with their meshes. There's no value in r²SCAN and PBEsol.", "RPBE": 0.761}], "agreement": {"margin": 0.05, "all methods": {"on_each_member's_sign": {"agree": 8, "disagree": 0, "too_close_to_tell": 2}, "on_each_pair's_order": {"agree": 37, "disagree": 2, "too_close_to_tell": 6}}, "r²SCAN against RPBE": {"on_each_member's_sign": {"agree": 9, "disagree": 0, "too_close_to_tell": 1}, "on_each_pair's_order": {"agree": 38, "disagree": 2, "too_close_to_tell": 5}, "mean_difference": -0.0836, "mean_absolute_difference_as_percent_of_the_mean_size": 43.9, "mean_absolute_difference_in_changes_between_members_as_percent_of_their_mean_size": 49.7}, "PBEsol against RPBE": {"on_each_member's_sign": {"agree": 8, "disagree": 0, "too_close_to_tell": 2}, "on_each_pair's_order": {"agree": 42, "disagree": 0, "too_close_to_tell": 3}, "mean_difference": 0.0748, "mean_absolute_difference_as_percent_of_the_mean_size": 15.6, "mean_absolute_difference_in_changes_between_members_as_percent_of_their_mean_size": 16.1}}}, {"quantity": "the transverse magnetoresistance at 295 K, in 10 T and for a path of 10 nm, in %", "methods_and_checks": ["Plane-wave PAW DFT, on perfect crystals at zero pressure, some of which may really be disordered, or stable only at another pressure or temperature. The main method is r²SCAN. Every method takes the main one's 0 K lattice. The transport is semiclassical, and the scattering isn't calculated: all states are assumed to have equal paths. It's a mean over three axes at right angles, and has no lab check."], "members": [{"member": "ScAl (Pm-3m)", "r²SCAN": 0.29, "PBEsol": 0.3, "LAK": 0.29, "HSE06": 0.29}, {"member": "ScNi (Pm-3m)", "note": "In HSE06 the program warned of a possible lower state, with a gap or unpaired spins, though true metals can get that warning too. None was searched for.", "r²SCAN": 0.44, "PBEsol": 0.46, "LAK": 0.43, "HSE06": 0.39}, {"member": "ScCu (Pm-3m)", "note": "In HSE06 the program warned of a possible lower state, with a gap or unpaired spins, though true metals can get that warning too. None was searched for.", "r²SCAN": 0.81, "PBEsol": 0.66, "LAK": 0.88, "HSE06": 0.93}, {"member": "ScZn (Pm-3m)", "r²SCAN": 0.94, "PBEsol": 1.1, "LAK": 0.86, "HSE06": 0.81}, {"member": "ScRu (Pm-3m)", "note": "In HSE06 the program warned of a possible lower state, with a gap or unpaired spins, though true metals can get that warning too. None was searched for.", "r²SCAN": 0.81, "PBEsol": 0.71, "LAK": 0.93, "HSE06": 0.88, "r²SCAN with spin–orbit coupling": 0.54}, {"member": "ScRh (Pm-3m)", "r²SCAN": 3.0, "PBEsol": 3.1, "LAK": 2.8, "HSE06": 2.7, "r²SCAN with spin–orbit coupling": 2.7}, {"member": "ScPd (Pm-3m)", "note": "In HSE06 the program warned of a possible lower state, with a gap or unpaired spins, though true metals can get that warning too. None was searched for.", "r²SCAN": 0.47, "PBEsol": 0.51, "LAK": 0.46, "HSE06": 0.46, "r²SCAN with spin–orbit coupling": 0.36}, {"member": "ScAg (Pm-3m)", "note": "In HSE06 the program warned of a possible lower state, with a gap or unpaired spins, though true metals can get that warning too. None was searched for.", "r²SCAN": 0.96, "PBEsol": 0.97, "LAK": 1.0, "HSE06": 1.0, "r²SCAN with spin–orbit coupling": 0.86}, {"member": "ScCd (Pm-3m)", "r²SCAN": 0.93, "PBEsol": 1.1, "LAK": 0.84, "HSE06": 0.83, "r²SCAN with spin–orbit coupling": 0.87}, {"member": "ScIr (Pm-3m)", "r²SCAN": 4.8, "PBEsol": 4.8, "LAK": 5.3, "HSE06": 4.7, "r²SCAN with spin–orbit coupling": 4.7}, {"member": "ScPt (Pm-3m)", "note": "Its lattice has imaginary harmonic phonons at 295 K in r²SCAN and PBEsol, of up to 1.5i meV. Whether the real crystal keeps this structure wasn't calculated. In r²SCAN the program warned that its phonons hadn't converged with their meshes.", "r²SCAN": 0.79, "PBEsol": 0.77, "LAK": 0.85, "HSE06": 0.78, "r²SCAN with spin–orbit coupling": 0.33}, {"member": "ScAu (Pm-3m)", "note": "In HSE06 the program warned of a possible lower state, with a gap or unpaired spins, though true metals can get that warning too. None was searched for. Its lattice has imaginary harmonic phonons at 295 K in r²SCAN and PBEsol, of up to 2.9i meV. Whether the real crystal keeps this structure wasn't calculated. In PBEsol the program warned that its phonons hadn't converged with their meshes.", "r²SCAN": 0.74, "PBEsol": 0.77, "LAK": 0.8, "HSE06": 0.86, "r²SCAN with spin–orbit coupling": 0.52}], "agreement": {"margin": 0.01, "all methods": {"on_each_member's_sign": {"agree": 12, "disagree": 0}, "on_each_pair's_order": {"agree": 48, "disagree": 16, "too_close_to_tell": 2}}, "PBEsol against r²SCAN": {"on_each_member's_sign": {"agree": 12, "disagree": 0}, "on_each_pair's_order": {"agree": 57, "disagree": 6, "too_close_to_tell": 3}, "mean_difference": 0.0225, "mean_absolute_difference_as_percent_of_the_mean_size": 5.4, "mean_absolute_difference_in_changes_between_members_as_percent_of_their_mean_size": 9.0}, "LAK against r²SCAN": {"on_each_member's_sign": {"agree": 12, "disagree": 0}, "on_each_pair's_order": {"agree": 58, "disagree": 4, "too_close_to_tell": 4}, "mean_difference": 0.0383, "mean_absolute_difference_as_percent_of_the_mean_size": 8.3, "mean_absolute_difference_in_changes_between_members_as_percent_of_their_mean_size": 14.5}, "HSE06 against r²SCAN": {"on_each_member's_sign": {"agree": 12, "disagree": 0}, "on_each_pair's_order": {"agree": 57, "disagree": 7, "too_close_to_tell": 2}, "mean_difference": -0.0292, "mean_absolute_difference_as_percent_of_the_mean_size": 7.0, "mean_absolute_difference_in_changes_between_members_as_percent_of_their_mean_size": 11.5}, "r²SCAN with spin–orbit coupling against r²SCAN": {"on_each_member's_sign": {"agree": 8, "disagree": 0}, "on_each_pair's_order": {"agree": 25, "disagree": 2, "too_close_to_tell": 1}, "mean_difference": -0.202, "mean_absolute_difference_as_percent_of_the_mean_size": 13.0, "mean_absolute_difference_in_changes_between_members_as_percent_of_their_mean_size": 10.5}}}]}